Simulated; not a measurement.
{"formula": "Tl2(IO3)3", "space_group": "P-1", "property": "point defect", "of": {"defect": "F on O's site", "site": ["O", "2i", 0.3219, 0.8375, 0.326]}, "method": {"name": "HSE06 supercell at one k-point, with the atoms held where r²SCAN left them after a search in PBEsol, and corrected for its size", "program": "VASP 6.6.1, with our DFT code for the band gap and the permittivities, and pydefect 0.10.1 for the correction"}, "notes": ["VASP then ran HSE06 on four of the defect's structures and on the perfect cell, with the atoms held. Those are the states that were stable in r²SCAN or might become so, and the hybrid hasn't tested any other charge. The valence-band top is the perfect cell's highest level, moved by r²SCAN's step from its k-point to the true top, and the gap of 3.0 eV is HSE06's by our DFT code. These values leave out spin–orbit coupling, which hardly changes the ground state's gap.", "Only the nearest neighbours are listed, so longer bonds may be left out.", "In such a compound of Tl, HSE06's gap may be too wide as well as too narrow, and the levels' depths err with it.", "The remaining notes are on the crystal's structure and ground state.", "The gap in r²SCAN is typically 20 to 30% too narrow, by our tests."], "caution": "Some of these results are doubtful; see the notes after them.", "structure": {"cell": {"a": 7.129, "b": 7.147, "c": 10.664, "alpha": 87.61, "beta": 72.51, "gamma": 72.22}, "sites": [["Tl", "1a", 0, 0, 0], ["Tl", "1e", 0.5, 0.5, 0], ["Tl", "2i", 0.1652, 0.0381, 0.5979], ["I", "2i", 0.034, 0.5246, 0.8108], ["I", "2i", 0.4129, 0.4474, 0.3686], ["I", "2i", 0.4463, 0.9645, 0.1926], ["O", "2i", 0.0426, 0.5487, 0.3213], ["O", "2i", 0.081, 0.2112, 0.1817], ["O", "2i", 0.1577, 0.5466, 0.0491], ["O", "2i", 0.2859, 0.1461, 0.8118], ["O", "2i", 0.3219, 0.8375, 0.326], ["O", "2i", 0.3384, 0.5608, 0.61], ["O", "2i", 0.4145, 0.1987, 0.4112], ["O", "2i", 0.4335, 0.827, 0.0536], ["O", "2i", 0.4665, 0.6195, 0.8097]], "relaxed_in": "r²SCAN", "starting_structure": "a calculated one from the Materials Project"}, "values": {"host_band_gap_eV": 2.96, "stable_charges": [1, -1], "further_charges_may_be_stable": true, "transition_levels": [{"charges": "+1/-1", "above_valence_band_eV": 2.26, "below_conduction_band_eV": 0.7}]}, "ground_state": {"method": "r²SCAN", "program": "our DFT code", "energy_above_hull_meV_per_atom": 0, "magnetic_order": "none"}, "notes_on_the_results": {"notes": ["Charges from +1 to −1 were calculated, in a supercell of 84 atoms whose images lie 11.5 Å apart. There, at one mean-value k-point, away from Γ, VASP relaxed twelve defect structures with PBEsol, and then, with r²SCAN, the best at each charge that the defect held. A relaxation stops, often at its first step in the second functional, once it is predicted to gain under 4 meV more in the first or 8 meV in the second, and that gain is counted. One that runs out of steps may have up to 50 meV left. The size correction (after Kumagai and Oba) uses a static permittivity of 11.2 to 18.8 by axis. Of three sites it is on the one that is lowest at a charge of +1, by 0.03 and 0.06 eV in PBEsol. Its other charges were started only there, and on another site its levels may differ. Of the nine sites that O has, only three were calculated.", "As the Fermi level rises through the gap, the defect's charge goes from +1 to −1. (+1/−1) lies 2.26 eV above the valence-band top and 0.70 eV below the conduction-band bottom. It takes more than one electron at once, but there the charge 0 lies 0.03 eV higher, so near that a negative U isn't shown.", "Counting from the valence-band top, the study from r²SCAN's energies, in the same gap, has (+1/0) at 1.86 eV; (0/−1) unsettled at 2.39 eV. That study's energy at a charge of 0 isn't plain r²SCAN's, whose self-interaction tends to spread a carrier. The trapped electron's energy is taken from its orbital, as calculated in the same structure without that carrier. Not all of that study's levels are settled.", "At a charge of +1, it has 1 I at 1.98 Å, where O had 1 I at 1.81 Å. At a charge of −1, it has 1 I at 1.98 Å, where O had 1 I at 1.81 Å, and lies 0.3 Å off the site, and 2 O atoms have moved 0.7 to 0.8 Å off their sites.", "With self-interaction taken out, the study in r²SCAN traps an electron 1.10 eV from the conduction-band bottom, at a charge of 0. Methods can differ by half an eV or more on such a carrier, even on one structure."], "on_the_method": {"known_error": "Twenty donors' levels were 0.13 eV from measured ones on average, but the eight deeper than 0.1 eV were 0.3 off and the worst 1.2."}}, "run_times": {"this_property": ["Our DFT code, r²SCAN single point, 2 runs (28 atoms): 10 s (24 k-points) and 15 s (90 k-points) on 16 vCPUs.", "Our DFT code, HSE06 single point with band energies (28 atoms, 24 k-points, bands at 5 k-points): 4.7 min on 32 vCPUs (Intel Xeon).", "Our DFT code, r²SCAN single point with band energies (28 atoms, 48 k-points, bands at 4 k-points): 11 s on 16 vCPUs (AMD EPYC).", "Our DFT code, r²SCAN DFPT Γ-point phonons, permittivity and Born charges with their ground state (28 atoms, 32 k-points, further k-points of its own for the field's response): 96 s on 16 vCPUs (AMD EPYC).", "pydefect, finite-size charge corrections, 25 runs: 2 to 4 s each on 4 vCPUs, summing to 61 s.", "Its runs, timed or not, include those on the perfect crystal, and the semilocal search for the defect's structures."]}}